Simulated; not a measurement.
{"formula": "HoIr", "space_group": "Pm-3m", "property": "relaxed structure and ground state", "method": {"name": "RPBE", "program": "our DFT code", "in_general": "The crystal is relaxed with density functional theory in our DFT code, a plane-wave PAW code, using RPBE, a GGA functional, with spin. DFT starts from a learned potential's guess (PET-MAD or PET-OMat) where that lies near the starting structure, and from the starting structure too where the guess goes far. A few collinear magnetic orders are tried wherever a moment survives, and the relaxation keeps the starting symmetry unless such an order lowers it. All this is at 0 K, for perfectly ordered crystals, without zero-point energy, spin–orbit coupling, a Hubbard U or long-range dispersion forces.", "caveats": ["Holding 4f in the core can leave false steps in formation energy against La and Lu, which keep it in the valence. We haven't measured them in RPBE. A frozen 4f shell overstates the lanthanides' contraction. In our r²SCAN tests against measured cells, insulators' volumes were typically 2% too large with Pr or Nd and 1 to 2% too small with Dy to Tm, against 0.5% too large with Y, La or Lu.", "Our PAW files hold the 4f electrons of Ho in the core, as those of a trivalent ion, so its 4f moments and levels are left out unless a method treats that shell by name."]}, "notes": ["Ho is calculated as trivalent, with its 4f electrons held in the core, so their moment and levels are left out. Its PAW file is pslibrary's, regenerated by Quantum ESPRESSO 7.5's atomic code with an added f projector that was set by agreement with VASP.", "Holding 4f in the core can leave false steps in formation energy against La and Lu, which keep it in the valence. We haven't measured them in RPBE. A frozen 4f shell overstates the lanthanides' contraction. In our r²SCAN tests against measured cells, insulators' volumes were typically 2% too large with Pr or Nd and 1 to 2% too small with Dy to Tm, against 0.5% too large with Y, La or Lu."], "values": {"volume_Å3_per_atom": 20.3, "density_g_per_cm3": 14.61, "formation_energy_eV_per_atom": -0.819, "band_gap_eV": 0.0, "magnetic_order_without_4f_moments": "none"}, "structure": {"cell": {"a": 3.437}, "sites": [["Ho", "1a", 0, 0, 0], ["Ir", "1b", 0.5, 0.5, 0.5]], "relaxed_in": "RPBE", "starting_structure": "a measured one from the Crystallography Open Database", "before_relaxation": {"space_group": "Pm-3m", "cell": {"a": 3.383}, "sites": [["Ho", "1a", 0, 0, 0], ["Ir", "1b", 0.5, 0.5, 0.5]]}}, "measured": ["Measured at an unlisted temperature: a = 3.383 Å (Acta Crystallographica 18, 837, 1965; COD 2310186). The relaxed volume is 4.9% larger."], "notes_on_the_results": {"notes": ["Relaxed HoIr: space group Pm-3m, 2 atoms in the primitive cell, 20.30 Å³ per atom, 14.61 g/cm³", "Neighbours: Ho has 8 Ir at 2.98 Å and 6 Ho at 3.44 Å. Ir has 8 Ho at 2.98 Å and 6 Ir at 3.44 Å.", "Formation energy: −0.819 eV per atom, from hcp Ho (space group P6_3/mmc) and fcc Ir (space group Fm-3m).", "Magnetism: no moments. No lower state came from starting with parallel spins. The first, coarse run had moments, which died in the relaxation. Ho's 4f moment is left out, since its 4f electrons are held in the core.", "Band gap (RPBE): none, so it is a metal. The density of states at the Fermi level, averaged over about 0.1 eV, is 0.45 per eV per atom."]}, "run_times": {"this_calculation": ["Our DFT code, RPBE single point, 4 runs (2 atoms): from 1 s (1,372 k-points, light settings) to 2 s (1,372 k-points, spin-polarised, light settings) on 4 vCPUs (AMD EPYC), summing to 6 s.", "Our DFT code, RPBE relaxation, 3 runs (2 atoms): from 6 s (5,324 k-points, 4 steps) to 15 s (2,916 k-points, spin-polarised, 6 steps) on 4 vCPUs (AMD EPYC), summing to 36 s.", "Our DFT code, RPBE single point with band energies (2 atoms, 1,024 k-points, bands at 190 k-points): 2 s on 4 vCPUs (AMD EPYC).", "Together these used 2.9 vCPU-minutes."]}}